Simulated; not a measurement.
{"formula": "RbAsSe2", "space_group": "C2/c", "property": "band gap", "method": {"name": "HSE06, without phonons or spin–orbit coupling, but for the values that name the coupling", "program": "dft", "known_error": "In our tests on 150 semiconductors to which it gave 1 to 4 eV, HSE06 missed the measured gap by 0.3 eV on average, and was up to about 1 eV too narrow in ionic ones."}, "notes": ["HSE06's band edges were sought on its k-mesh, at points where the ground state's bands lie at or near their edges, and where its own levels pointed to a narrower gap. So a place that symmetry doesn't fix is usually taken from those bands, and is only rough.", "Coordinates of k are in the reciprocal axes of the conventional cell."], "structure": {"cell": {"a": 23.221, "b": 9.885, "c": 9.393, "beta": 102.15}, "sites": [["Rb", "4e", 0, 0.0112, 0.25], ["Rb", "4e", 0, 0.4666, 0.25], ["Rb", "8f", 0.2001, 0.0793, 0.3315], ["As", "8f", 0.1077, 0.2983, 0.6503], ["As", "8f", 0.1523, 0.3574, 0.0479], ["Se", "8f", 0.0569, 0.2774, 0.9952], ["Se", "8f", 0.1031, 0.0803, 0.5586], ["Se", "8f", 0.1494, 0.4061, 0.4608], ["Se", "8f", 0.1958, 0.2804, 0.8469]], "relaxed_in": "r²SCAN+rVV10", "starting_structure": "a measured one from the Crystallography Open Database"}, "values": {"band_gap_eV": 2.4, "gap_type": "indirect", "valence_top_at": "zone-boundary point k = (1, 0, 0)", "conduction_bottom_at": "near k = (0.23, 0, 0.41)", "least_direct_gap_eV": 2.43, "least_direct_gap_at": "zone-boundary point k = (1, 0, 0)", "band_gap_with_spin_orbit_eV": 2.37}, "ground_state": {"method": "r²SCAN+rVV10", "program": "dft", "energy_above_hull_meV_per_atom": 0, "band_gap_eV": 1.9, "magnetic_order": "none"}, "notes_on_the_results": {"notes": ["The gap with spin–orbit coupling is HSE06's, less the 0.03 eV that the coupling takes from the gap in r²SCAN on this structure."]}, "run_times": {"this_property": ["HSE06 single point with band energies (32 atoms, 9 k-points, bands at 8 k-points): 62 s on 32 vCPUs (Intel Xeon).", "r²SCAN single point (32 atoms, 9 k-points): 26 s on 4 vCPUs (Intel Xeon).", "r²SCAN single point (32 atoms, 48 k-points): 41 s on 16 vCPUs (Intel Xeon).", "r²SCAN single point with band energies, 3 runs (32 atoms, 9 k-points): from 35 s (bands at 33 k-points) to 81 s (bands at 47 k-points) on 16 vCPUs (Intel Xeon), summing to 2.6 min.", "r²SCAN+SOC single point with band energies (32 atoms, 9 k-points, with a search for the band edges over many further k-points): 75 s on 16 vCPUs (Intel Xeon).", "Together these used 1.8 vCPU-hours.", "Of these, the runs added for a study of the band edges with spin–orbit coupling (methods run: r²SCAN, r²SCAN+SOC) used 75 vCPU-minutes.", "A calculation may also rest on runs that weren't added for it."]}}